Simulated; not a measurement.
{"formula": "Mg2NiRuSb2", "space_group": "Ibam", "property": "orbital make-up of the electronic states", "method": {"name": "r²SCAN, with Löwdin's projections of the states", "program": "our DFT code", "known_error": "In our tests on 61 crystals, our DFT code and VASP agreed within 0.05 eV on a centre and 1 point on a share nine times in ten, but another choice of orbitals often changes a share by 10 to 60% of itself, and typically moves a centre by 0.1 eV, or by 0.3 for an early metal's d and 0.7 for a metal's p."}, "notes": ["Our DFT code projects the states on free atoms' orbitals, made orthogonal by Löwdin's method, and our own script averages over energy, so counts and shares are approximate.", "A shell's centre is the mean energy of the middle 80% of its filled states, over all its element's atoms, and its marks are the means around their 10% and 90% points. Its count includes its share of the bonds, so a formally empty shell has one too.", "Energies are from the Fermi level, and states are counted down to −12 eV, or −17 for Sb 5s and Sb 5p. A shell may have gaps between its marks, so its centre is a mean and needn't be a level. Weight in a distant band can pull a mark far out, and the centre too.", "Densities of states are of both spins, and are converged to about 5%, except beside narrow peaks and in dips. Those at the Fermi level are averaged over about 0.1 eV, so beside a steep edge they take in its tail.", "The rest of the states lies in shells that aren't named, such as most elements' outer s, or in no orbital, as between the atoms. Most metals' empty p shells aren't projected on, so their neighbours' counts and shares take in part of that weight.", "These states are calculated without spin–orbit coupling, which would split Sb 5p."], "values": {"filled_shells": {"Ni 3d": {"electrons_per_atom": 9.0, "centre_eV": -1.99, "lower_mark_eV": -3.4, "upper_mark_eV": -0.9}, "Ru 4d": {"electrons_per_atom": 7.8, "centre_eV": -2.44, "lower_mark_eV": -4.8, "upper_mark_eV": -0.7}, "Sb 5s": {"electrons_per_atom": 1.7, "centre_eV": -10.2, "lower_mark_eV": -11.2, "upper_mark_eV": -5.9}, "Sb 5p": {"electrons_per_atom": 4.0, "centre_eV": -3.78, "lower_mark_eV": -5.8, "upper_mark_eV": -1.1}}, "states_at_the_fermi_level_per_eV_per_atom": 0.46, "mean_states_per_eV_per_atom_in_ranges_from_the_fermi_level": {"−1.5 to 0 eV": 0.61, "−0.3 to 0 eV": 0.55, "0 to 0.3 eV": 0.47, "0 to 1.5 eV": 0.42}, "shares_at_the_fermi_level_percent": {"Ru 4d": 32, "Sb 5p": 32, "Ni 3d": 21, "Sb 5s": 1, "the rest": 14}, "states_at_the_fermi_level_per_eV_per_atom_of_its_element": {"Ni 3d": 0.57, "Ru 4d": 0.89, "Sb 5s": 0.018, "Sb 5p": 0.44}}, "structure": {"cell": {"a": 5.932, "b": 12.446, "c": 6.138}, "sites": [["Mg", "8j", 0.2502, 0.1399, 0], ["Ni", "4a", 0, 0, 0.25], ["Ru", "4b", 0.5, 0, 0.25], ["Sb", "8j", 0.2437, 0.874, 0]], "relaxed_in": "r²SCAN", "starting_structure": "a calculated one from the Alexandria database"}, "ground_state": {"method": "r²SCAN", "program": "our DFT code", "energy_above_hull_meV_per_atom": 53, "magnetic_order": "none"}, "notes_on_the_results": {"notes": ["Within 1.5 eV of the Fermi level the density of states, per eV and atom and averaged over about 0.1 eV, is highest (1.37) at the lower end of that range. Within 1.5 eV of the Fermi level it is lowest (0.22) at the upper end of that range."]}, "run_times": {"this_property": ["Our DFT code, r²SCAN single point with density of states (12 atoms, 7×7×7 k-mesh, 12×12×12 k-mesh for the density of states): 23 s on 16 vCPUs (AMD EPYC)."]}}